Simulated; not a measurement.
{"formula": "Rb2CdZn2O4", "space_group": "C2/m", "property": "Bader charges", "method": {"name": "r²SCAN, with Bader's analysis of the density", "program": "our DFT code", "known_error": "In our tests on over 100 crystals, our DFT code's and VASP's mean charges of an element differed by 0.01 e in the median, and by about 0.3 e at most, in perchlorates, where our DFT code's match a calculation with all the electrons."}, "notes": ["A Bader charge is not an oxidation state: in a salt it's usually smaller, and in an alloy it also counts how the atoms share the space.", "Our own script averages the atoms' charges, and gives any maximum of the density on a bond between two like atoms of a non-metal or metalloid to those atoms.", "The remaining notes are on the crystal's structure and ground state.", "The gap of an oxide of Zn, Cd, In or tetravalent Sn in r²SCAN is often half the real one."], "values": {"mean_charges_e": {"Rb": 0.83, "Cd": 1.17, "Zn": 1.18, "O": -1.3}, "mean_basin_volumes_Å3": {"Rb": 23.7, "Cd": 15.2, "Zn": 10.7, "O": 15.1}}, "structure": {"cell": {"a": 13.864, "b": 3.394, "c": 6.435, "beta": 107.38}, "sites": [["Rb", "4i", 0.1257, 0, 0.5286], ["Cd", "2a", 0, 0, 0], ["Zn", "4i", 0.3276, 0, 1.0019], ["O", "4i", 0.2152, 0, 0.1601], ["O", "4i", 0.464, 0, 0.2006]], "relaxed_in": "r²SCAN", "starting_structure": "a calculated one from the Alexandria database"}, "ground_state": {"method": "r²SCAN", "program": "our DFT code", "energy_above_hull_meV_per_atom": 13, "magnetic_order": "none"}, "run_times": {"this_property": ["Our DFT code, r²SCAN single point with Bader charges (9 atoms, 288 k-points): 29 s on 4 vCPUs (Intel Xeon)."]}}